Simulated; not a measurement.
{"formula": "Sc2Hf3Fe2", "space_group": "C2/m", "property": "Bader charges", "method": {"name": "r²SCAN, with Bader's analysis of the density", "program": "our DFT code", "known_error": "In our tests on over 100 crystals, our DFT code's and VASP's mean charges of an element differed by 0.01 e in the median, and by about 0.3 e at most, in perchlorates, where our DFT code's match a calculation with all the electrons."}, "notes": ["A Bader charge is not an oxidation state: in a salt it's usually smaller, and in an alloy it also counts how the atoms share the space.", "Our own script averages the atoms' charges, and gives any maximum of the density on a bond between two like atoms of a non-metal or metalloid to those atoms.", "Electrons between the atoms, as in an electride, count as an atom's unless the density has a maximum there.", "The values leave out spin–orbit coupling.", "The remaining notes are on the crystal's structure and ground state.", "r²SCAN puts the magnetic metals Cr, Fe and Co too low in energy beside many of their compounds, so one that has been made can seem unstable, most of all where that element is among its competing phases.", "r²SCAN can give a metal moments that are too large, or that the real one lacks, and can choose the wrong order."], "structure": {"cell": {"a": 11.033, "b": 3.334, "c": 8.21, "beta": 116.68}, "sites": [["Sc", "4i", 0.3435, 0, 0.1897], ["Hf", "2a", 0, 0, 0], ["Hf", "4i", 0.1176, 0, 0.4377], ["Fe", "4i", 0.3259, 0, 0.7613]], "relaxed_in": "r²SCAN", "starting_structure": "a calculated one from the Alexandria database"}, "values": {"mean_charges_e": {"Sc": 1.32, "Hf": 0.52, "Fe": -2.11}, "mean_basin_volumes_Å3": {"Sc": 13.0, "Hf": 20.7, "Fe": 23.4}}, "ground_state": {"method": "r²SCAN", "program": "our DFT code", "energy_above_hull_meV_per_atom": 111, "magnetic_order": "antiferromagnetic"}, "run_times": {"this_property": ["Our DFT code, r²SCAN single point with Bader charges (7 atoms, 735 k-points, spin-polarised): 2.3 min on 16 vCPUs (AMD EPYC)."]}}